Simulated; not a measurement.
{"reaction": "ZnMe(NCO) → ZnMe + NCO", "what": "Loss of NCO from (isocyanato)(methyl)zinc as a radical, in the gas", "ligands": {"Me": "methyl", "NCO": "isocyanato"}, "about": "Each species is calculated as one uncharged molecule in vacuum, in its lowest form found, whatever its form in a real solid, liquid or vapour. Molecules are chosen to fill series, and some have never been made.", "series": ["Loss of NCO from MMe(NCO) as a radical, in the gas", "Loss of X from ZnMeX as a radical, in the gas", "Loss of NCO from Zn(NCO)Z as a radical, in the gas"], "method": {"program": "The DFT code, in Gaussian basis sets, with all electrons and scalar relativity (X2C).", "structures": "Shapes, conformers and spins were searched with the learned potential OrbMol-v2. The lowest few of each spin were then relaxed in PBE0-D3(BJ), which also gave the harmonic vibrations. That used x2c-TZVPPall on C and H, and the energies' basis on other atoms.", "energies": "Single points on those structures, each with a search for lower electronic states, in x2c-TZVPPall (quadruple zeta from K on) with added diffuse functions, and with no counterpoise correction. Open shells are unrestricted, and so is a singlet where that lowers it. Each species has the spin that is lowest in ωB97M-V, which is the main method. ωB97M(2) is a double hybrid.", "CCSD(T)": "On restricted Hartree–Fock orbitals, in x2c-TZVPPall, plus MP2's change on going to x2c-QZVPPall with added diffuse functions. Hf to Hg instead have cc-pwCVTZ-PP and cc-pwCVQZ-PP, with core potentials. The valence is correlated, with any shells just under it, and the rest is frozen. It isn't extrapolated to a complete basis.", "thermal_terms": "An ideal gas at 1 bar, of rigid rotors with PBE0-D3(BJ)'s unscaled harmonic vibrations. The entropy of modes under about 100 cm⁻¹ is damped by Grimme's formula. Only one conformer counts, so entropies and free energies of floppy molecules are rough. All the methods share these terms, and the spin–orbit shift.", "charges_and_bond_orders": "Intrinsic charges and spin populations come from the DFT code's own form of intrinsic atomic orbitals, and bond orders are Wiberg–Mayer indices in similar orbitals.", "spin_orbit_coupling": "Only degenerate radicals' first-order lowering is counted, from their PBE0 orbitals, or for a free atom from the DFT code's built-in PBE atom."}, "check_against_measurements": "This reaction counts as unchecked, as the check had too few cases like it. On 36 measured main-group bond enthalpies (nearly all to H, halogens or alkyls, and none of them to Ga or In), ωB97M-V is off by a mean of 10 kJ/mol (3.1%), and passes the marks that were set beforehand.", "check_of_the_search": "Of 139 random reactions that were searched again, with 2.5 times the effort and other random starts, 0 of 263 species and 2 of 32 saddles came out over 4 kJ/mol lower. The largest fall in a barrier was 41 kJ/mol (13%). The reaction enthalpies moved by a mean of 0.1 kJ/mol (0.04%). That leaves out 1 whose repeat hadn't ended.", "products_less_reactants": {"enthalpy_at_298_K_kJ_per_mol": {"ωB97M-V": 445.1, "PBE0-D3(BJ)": 438.0, "r²SCAN-D4": 433.0, "ωB97M(2)": 454.3, "CCSD(T)": 460.1}, "agreement": "The 5 values agree on its sign. They span 27 kJ/mol, or 6% of ωB97M-V's.", "its_parts_kJ_per_mol": {"ωB97M-V electronic energy": 456.4, "spin–orbit shift": -0.5, "PBE0-D3(BJ) zero-point energy": -11.8, "heating to 298 K": 1.0}, "PBE0-D3(BJ)_entropy_at_298_K_J_per_mol_K": 146, "ωB97M-V_Gibbs_energy_at_1_bar_kJ_per_mol": {"298 K": 402, "500 K": 370, "700 K": 338}, "D3(BJ)_dispersion's_part_of_PBE0's_value_kJ_per_mol": 3.7}, "the_broken_bond_in_PBE0-D3(BJ)": {"ligand": "NCO", "distances_Å": {"Zn–N": 1.793}, "bond_order": 0.34, "relaxed_force_constant_N_per_m": 294, "ligand's_intrinsic_charge_e": -0.78, "ligand's_Bader_charge_e": -0.68, "electronic_energy_to_part_the_unrelaxed_fragments_kJ_per_mol": 457, "their_relaxation_afterwards_kJ_per_mol": {"the rest": -6, "the ligand": -3}}, "ceilings_on_the_rate": {"method": "A rough ceiling, as no path was searched: the equilibrium constant, times the rate at which the two products would rejoin if every collision of hard spheres 5 Å across did so, and at most kT/h. A barrier to rejoining, a change of spin or the need to line up makes the real rate lower, perhaps by powers of ten. It's the forward rate alone, in the high-pressure limit, so a small molecule at a reactor's pressure can be far slower, and a surface far faster. The rates aren't checked against measurements, and an error of 10 kJ/mol changes one 8-fold at 300 °C. The methods share their entropies, whose error can be tenfold too, and isn't in the spread.", "200 °C": {"log10_of_the_rate_per_s": {"ωB97M-V": -31.4, "PBE0-D3(BJ)": -30.7, "r²SCAN-D4": -30.1, "ωB97M(2)": -32.5, "CCSD(T)": -33.1}, "spread_across_methods_in_powers_of_ten": 3.0, "in_ωB97M-V": {"set_by": "the products' parting", "ΔH_kJ_per_mol": 444, "log10_of_the_prefactor_of_exp(−ΔH/RT)_per_s": 17.6}}, "300 °C": {"log10_of_the_rate_per_s": {"ωB97M-V": -22.8, "PBE0-D3(BJ)": -22.2, "r²SCAN-D4": -21.7, "ωB97M(2)": -23.7, "CCSD(T)": -24.2}, "spread_across_methods_in_powers_of_ten": 2.5, "in_ωB97M-V": {"set_by": "the products' parting", "ΔH_kJ_per_mol": 444, "log10_of_the_prefactor_of_exp(−ΔH/RT)_per_s": 17.6}}, "400 °C": {"log10_of_the_rate_per_s": {"ωB97M-V": -16.8, "PBE0-D3(BJ)": -16.2, "r²SCAN-D4": -15.9, "ωB97M(2)": -17.5, "CCSD(T)": -18.0}, "spread_across_methods_in_powers_of_ten": 2.1, "in_ωB97M-V": {"set_by": "the products' parting", "ΔH_kJ_per_mol": 443, "log10_of_the_prefactor_of_exp(−ΔH/RT)_per_s": 17.6}}}, "species": [{"species": "ZnMe(NCO)", "name": "(isocyanato)(methyl)zinc", "formula": "C2H3NOZn", "spin": "singlet", "starts_relaxed": {"by the learned potential": 24, "by DFT, until clearly higher": 3}, "in_PBE0-D3(BJ)": {"bonds_to_the_centre": [{"ligand": "Me", "count": 1, "distances_Å": {"Zn–C": 1.9}, "bond_order": 0.69, "relaxed_force_constant_N_per_m": 251, "ligand's_intrinsic_charge_e": -0.51}, {"ligand": "NCO", "count": 1, "distances_Å": {"Zn–N": 1.793}, "bond_order": 0.34, "relaxed_force_constant_N_per_m": 294, "ligand's_intrinsic_charge_e": -0.78}], "angles_degrees": {"C–Zn–N": [179]}, "centre's_charge_e": {"intrinsic": 1.29, "Bader": 1.0}, "dipole_moment_D": 3.92, "highest_filled_level_eV": -8.11, "orbital_gap_eV": 7.41, "zero_point_energy_kJ_per_mol": 128.1, "entropy_at_298_K_J_per_mol_K": 340, "strongest_harmonic_infrared_bands_[cm⁻¹,km/mol]": [[426, 37], [620, 35], [643, 45], [727, 70], [2379, 1616]], "atoms_Å": "Zn 0.000 0.000 0.000; C 0.585 0.343 -1.775; H -0.259 0.334 -2.466; H 1.300 -0.415 -2.096; H 1.068 1.319 -1.837; O -1.596 -1.086 3.646; C -1.076 -0.706 2.666; N -0.530 -0.301 1.687"}}, {"species": "ZnMe", "name": "methylzinc", "formula": "CH3Zn", "spin": "doublet", "⟨S²⟩_in_ωB97M-V": 0.756, "starts_relaxed": {"by the learned potential": 16, "by DFT, until clearly higher": 3}, "in_PBE0-D3(BJ)": {"bonds_to_the_centre": [{"ligand": "Me", "count": 1, "distances_Å": {"Zn–C": 2.005}, "bond_order": 0.64, "relaxed_force_constant_N_per_m": 138, "ligand's_intrinsic_charge_e": -0.57}], "centre's_charge_e": {"intrinsic": 0.57, "Bader": 0.32}, "centre's_intrinsic_spin_population": 0.57, "dipole_moment_D": 0.25, "highest_filled_level_eV": -5.12, "orbital_gap_eV": 2.98, "zero_point_energy_kJ_per_mol": 89.6, "entropy_at_298_K_J_per_mol_K": 254, "strongest_harmonic_infrared_bands_[cm⁻¹,km/mol]": [[452, 9], [1099, 5], [1432, 8], [3048, 14], [3156, 14]], "atoms_Å": "Zn 0.000 0.000 0.000; C -0.576 1.167 -1.526; H -1.552 1.592 -1.293; H -0.636 0.559 -2.429; H 0.159 1.962 -1.656"}}, {"species": "NCO", "name": "the neutral radical of the isocyanato ligand", "formula": "CNO", "smiles": "[N]=C=O", "spin": "doublet", "⟨S²⟩_in_ωB97M-V": 0.764}], "run_times": ["search over shapes, conformers and spins, with the learned potential OrbMol-v2, 3 runs (3 to 8 atoms): 10 to 23 s each on 4 vCPUs (AMD EPYC).", "PBE0-D3(BJ) relaxations and vibrations, in the DFT code, 3 runs (3 to 8 atoms): 45 to 237 s each on 4 vCPUs (AMD EPYC, Intel Xeon).", "single points in four functionals, with PBE0's charges and bond orders, in the DFT code, 3 runs (3 to 8 atoms): 20 to 62 s each on 4 vCPUs (AMD EPYC).", "CCSD(T) in a triple-zeta basis, and MP2 in a quadruple-zeta one, in the DFT code (8 atoms): 47 s on 8 vCPUs (AMD EPYC).", "CCSD(T) in a triple-zeta basis, and MP2 in a quadruple-zeta one, in the DFT code, 2 runs (3 to 5 atoms): 20 s each on 4 vCPUs (AMD EPYC).", "PBE0-D3(BJ) single points of the two unrelaxed fragments, in the DFT code (3 atoms): 9 s on 4 vCPUs (AMD EPYC)."]}